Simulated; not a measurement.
{"material": "Sn(100) on VC(001) (rock salt structure)", "family": "metal films on conducting carbides and nitrides", "design": {"metal": "Sn(100)", "substrate": "VC(001)"}, "interface": "Sn(100) on VC(001) (rock salt structure)", "metal_structure": "β-tin", "model": "A clean film on a clean face, at 0 K. It is strained to a common cell with at least six of its atoms to a layer, and never to a smaller one or a multiple of that, even where the two lattices match, so it usually meets the face at many different sites. The work of adhesion is the work to part them, or twice the metal's surface energy if that is less. The contact angle follows from it by the Young–Dupré equation.", "method": "r²SCAN+rVV10 with PAW at 450 eV, in the DFT code. The learned potential PET-MAD searched for the face's reconstruction and the film's placing, and DFT relaxed the lowest that it found, with the ceramic's lower half held and the film's outer layers rigid. There is no dipole correction. Each material's crystal and surface energy, and an insulator's band edges, were calculated once beforehand, and aren't among this design's timed runs.", "check_against_measurements": {"summary": "The work of adhesion was compared with published wetting, mostly read at second hand (Samsonov 1980, Xiao 1996, Nicholas 1998, Frage 2002, and others). Nearly all is of liquid drops, whose works were divided by 0.78, the median ratio of the liquids' measured tensions to the calculated surface energies. Only six pairs on these crystals were scored, too few for a verdict. Changes between Ag, Cu, Co and Ni on TiN were 0.89 J/m² off, against 1.68 for predicting none. The one change of substrate was 2.7 J/m² off, against a single doubtful angle for Co on ZrN, so the least change is supported only for a change of metal. On TiN and TiC, Ag, Cu, Co and Sn came out 0.5 to 1.2 J/m² too high. Pairs that reacted in the laboratory or were disputed were left out, though some are allowed here, such as Co on TiC. The angle was not scored, and the height is unchecked. Those six are all on the rock salt structure. Two that were found later, Cu on Mo₂C and Ag on Ti₂SnC, were missed by 0.1 and 0.2 J/m². The second was calculated to wet fully, so its value is just twice silver's surface energy. The other structures are unchecked, as are films of Sb, Bi and compounds.", "properties": {"work of adhesion": {"bar": "missed, with an error in a change of 1.30 J/m² where at most 0.45 was allowed, on 4 independent changes where 8 were needed", "least_change_taken_as_resolved": "1.5 J/m²"}}}, "work_of_adhesion_J_per_m2": 0.98, "work_to_part_J_per_m2": 0.98, "work_to_part_before_sides_relax_J_per_m2": 1.15, "work_to_part_by_PET_MAD_J_per_m2": 0.51, "contact_angle_degrees": 50, "metal_surface_energy_J_per_m2": 0.59, "ceramic_surface_energy_mean_of_both_faces_J_per_m2": 1.71, "first_layer_above_highest_ceramic_atom_angstrom": 2.45, "first_layer_to_nearest_ceramic_atom": {"Sn–C": {"least_angstrom": 2.41, "mean_angstrom": 2.65}, "Sn–V": {"least_angstrom": 3.0, "mean_angstrom": 3.07}}, "area_angstrom2": 77.1, "film_principal_strains": [0.0532, -0.0118], "angle_as_laid_between_film_shortest_in_plane_bond_and_face_shortest_repeat_degrees": 14.0, "k_mesh": [4, 2, 1], "structure_relaxed_by_PET_MAD": {"cell_angstrom": [[2.926, 5.852, 0.0], [-11.705, 2.926, 0.0], [0.0, 0.0, 28.704]], "elements": ["C", "C", "C", "C", "C", "C", "C", "C", "C", "V", "V", "V", "V", "V", "V", "V", "V", "V", "C", "C", "C", "C", "C", "C", "C", "C", "C", "V", "V", "V", "V", "V", "V", "V", "V", "V", "C", "C", "C", "C", "C", "C", "C", "C", "C", "V", "V", "V", "V", "V", "V", "V", "V", "V", "C", "C", "C", "C", "C", "C", "C", "C", "C", "V", "V", "V", "V", "V", "V", "V", "V", "V", "Sn", "Sn", "Sn", "Sn", "Sn", "Sn", "Sn", "Sn", "Sn", "Sn", "Sn", "Sn", "Sn", "Sn", "Sn", "Sn", "Sn", "Sn", "Sn", "Sn", "Sn", "Sn", "Sn", "Sn", "Sn", "Sn", "Sn", "Sn", "Sn", "Sn", "Sn", "Sn"], "positions_angstrom": [[-7.316, 4.389, 5.5], [-7.316, 7.315, 5.5], [-4.39, 4.389, 5.5], [-4.39, 7.315, 5.5], [-1.464, 4.389, 5.5], [-4.39, 1.463, 5.5], [-10.242, 4.389, 5.5], [1.462, 4.389, 5.5], [-1.464, 1.463, 5.5], [-8.779, 2.926, 5.676], [-8.779, 5.852, 5.676], [-5.853, 2.926, 5.676], [-5.853, 5.852, 5.676], [-2.927, 2.926, 5.676], [-2.927, 5.852, 5.676], [2.926, 5.852, 5.676], [-0.0, 2.926, 5.676], [-0.0, 5.852, 5.676], [-8.779, 2.926, 7.616], [-8.779, 5.852, 7.616], [-5.852, 2.926, 7.616], [-5.852, 5.852, 7.616], [-2.926, 2.926, 7.616], [-2.926, 5.852, 7.616], [0.0, 0.0, 7.616], [-0.0, 2.926, 7.616], [-0.0, 5.852, 7.616], [-7.316, 4.389, 7.616], [-7.316, 7.316, 7.616], [-4.389, 4.389, 7.616], [-4.389, 7.316, 7.616], [-1.463, 4.389, 7.616], [-4.389, 1.463, 7.616], [-10.242, 4.389, 7.616], [1.463, 4.389, 7.616], [-1.463, 1.463, 7.616], [-7.318, 4.39, 9.681], [-7.315, 7.31, 9.684], [-4.391, 4.394, 9.676], [-4.387, 7.31, 9.682], [-1.466, 4.388, 9.7], [-4.385, 1.461, 9.676], [-10.244, 4.388, 9.684], [1.459, 4.38, 9.675], [-1.467, 1.461, 9.676], [-8.778, 2.916, 9.643], [-8.78, 5.863, 9.647], [-5.852, 2.925, 9.654], [-5.853, 5.857, 9.646], [-2.931, 2.932, 9.645], [-2.926, 5.858, 9.647], [-0.01, -0.011, 9.651], [-0.006, 2.931, 9.646], [0.001, 5.845, 9.648], [-8.779, 2.924, 11.796], [-8.785, 5.848, 11.882], [-5.854, 2.927, 11.765], [-5.855, 5.854, 11.896], [-2.937, 2.931, 11.862], [-2.922, 5.863, 11.884], [2.925, 5.848, 11.773], [-0.01, 2.911, 11.877], [0.006, 5.847, 11.859], [-7.329, 4.352, 11.622], [-7.306, 7.345, 11.626], [-4.418, 4.386, 11.614], [-4.376, 7.338, 11.627], [-1.471, 4.386, 11.634], [-4.395, 1.5, 11.615], [-10.254, 4.359, 11.621], [1.48, 4.388, 11.614], [-1.452, 1.436, 11.613], [-7.453, 8.864, 14.564], [-12.291, 11.838, 14.264], [-5.957, 12.018, 14.218], [-14.27, 9.1, 14.255], [-4.512, 8.552, 14.519], [-9.202, 11.365, 14.28], [-2.906, 11.195, 14.241], [-11.19, 8.603, 14.22], [-5.544, 6.135, 17.353], [-10.734, 8.967, 17.372], [-4.018, 9.134, 17.428], [-9.262, 11.926, 17.383], [-7.818, 8.152, 17.449], [-12.811, 11.217, 17.377], [-6.293, 11.158, 17.378], [-14.289, 8.305, 17.373], [-7.385, 9.01, 20.271], [-12.506, 11.936, 20.271], [-5.922, 11.936, 20.271], [-13.969, 9.01, 20.271], [-4.459, 8.278, 20.271], [-9.58, 11.205, 20.271], [-2.996, 11.205, 20.271], [-11.043, 8.278, 20.271], [-5.556, 6.084, 23.204], [-10.677, 9.01, 23.204], [-4.093, 9.01, 23.204], [-9.214, 11.936, 23.204], [-7.751, 8.278, 23.204], [-12.872, 11.205, 23.204], [-6.288, 11.205, 23.204], [-14.335, 8.278, 23.204]]}, "structure_relaxed_by_DFT": {"cell_angstrom": [[2.926, 5.852, 0.0], [-11.705, 2.926, 0.0], [0.0, 0.0, 28.704]], "elements": ["C", "C", "C", "C", "C", "C", "C", "C", "C", "V", "V", "V", "V", "V", "V", "V", "V", "V", "C", "C", "C", "C", "C", "C", "C", "C", "C", "V", "V", "V", "V", "V", "V", "V", "V", "V", "C", "C", "C", "C", "C", "C", "C", "C", "C", "V", "V", "V", "V", "V", "V", "V", "V", "V", "C", "C", "C", "C", "C", "C", "C", "C", "C", "V", "V", "V", "V", "V", "V", "V", "V", "V", "Sn", "Sn", "Sn", "Sn", "Sn", "Sn", "Sn", "Sn", "Sn", "Sn", "Sn", "Sn", "Sn", "Sn", "Sn", "Sn", "Sn", "Sn", "Sn", "Sn", "Sn", "Sn", "Sn", "Sn", "Sn", "Sn", "Sn", "Sn", "Sn", "Sn", "Sn", "Sn"], "positions_angstrom": [[-7.316, 4.389, 5.5], [-7.316, 7.315, 5.5], [-4.39, 4.389, 5.5], [-4.39, 7.315, 5.5], [-1.464, 4.389, 5.5], [-4.39, 1.463, 5.5], [-10.242, 4.389, 5.5], [1.462, 4.389, 5.5], [-1.464, 1.463, 5.5], [-8.779, 2.926, 5.676], [-8.779, 5.852, 5.676], [-5.853, 2.926, 5.676], [-5.853, 5.852, 5.676], [-2.927, 2.926, 5.676], [-2.927, 5.852, 5.676], [2.926, 5.852, 5.676], [-0.0, 2.926, 5.676], [-0.0, 5.852, 5.676], [-8.779, 2.926, 7.616], [-8.779, 5.852, 7.616], [-5.852, 2.926, 7.616], [-5.852, 5.852, 7.616], [-2.926, 2.926, 7.616], [-2.926, 5.852, 7.616], [0.0, 0.0, 7.616], [0.0, 2.926, 7.616], [0.0, 5.852, 7.616], [-7.316, 4.389, 7.616], [-7.316, 7.316, 7.616], [-4.389, 4.389, 7.616], [-4.389, 7.316, 7.616], [-1.463, 4.389, 7.616], [-4.389, 1.463, 7.616], [-10.242, 4.389, 7.616], [1.463, 4.389, 7.616], [-1.463, 1.463, 7.616], [-7.314, 4.393, 9.693], [-7.315, 7.316, 9.694], [-4.392, 4.392, 9.688], [-4.386, 7.315, 9.693], [-1.464, 4.393, 9.695], [-4.386, 1.467, 9.686], [-10.241, 4.388, 9.696], [1.463, 4.386, 9.682], [-1.461, 1.461, 9.688], [-8.771, 2.915, 9.633], [-8.777, 5.858, 9.634], [-5.862, 2.924, 9.632], [-5.846, 5.86, 9.632], [-2.924, 2.933, 9.631], [-2.927, 5.86, 9.63], [0.001, -0.007, 9.628], [-0.006, 2.927, 9.627], [0.005, 5.846, 9.629], [-8.776, 2.928, 11.777], [-8.782, 5.852, 11.853], [-5.849, 2.927, 11.751], [-5.849, 5.854, 11.872], [-2.93, 2.931, 11.808], [-2.913, 5.859, 11.862], [2.925, 5.852, 11.754], [-0.008, 2.92, 11.834], [0.01, 5.85, 11.814], [-7.317, 4.379, 11.618], [-7.316, 7.332, 11.62], [-4.388, 4.397, 11.618], [-4.387, 7.332, 11.634], [-1.461, 4.387, 11.61], [-4.379, 1.478, 11.618], [-10.243, 4.376, 11.628], [1.458, 4.382, 11.611], [-1.457, 1.452, 11.62], [-7.377, 9.016, 14.482], [-12.474, 11.828, 14.257], [-5.904, 12.121, 14.224], [-14.1, 9.099, 14.298], [-4.483, 8.438, 14.434], [-9.462, 11.246, 14.366], [-2.94, 11.119, 14.262], [-11.094, 8.421, 14.261], [-5.47, 6.275, 17.268], [-10.652, 9.133, 17.273], [-4.004, 9.172, 17.307], [-9.12, 12.112, 17.302], [-7.851, 8.092, 17.314], [-12.891, 11.133, 17.277], [-6.327, 11.075, 17.264], [-14.393, 8.106, 17.298], [-7.38, 8.999, 20.164], [-12.501, 11.925, 20.164], [-5.917, 11.925, 20.164], [-13.964, 8.999, 20.164], [-4.454, 8.267, 20.164], [-9.575, 11.194, 20.164], [-2.991, 11.194, 20.164], [-11.038, 8.267, 20.164], [-5.551, 6.073, 23.098], [-10.672, 8.999, 23.098], [-4.088, 8.999, 23.098], [-9.209, 11.925, 23.098], [-7.746, 8.267, 23.098], [-12.867, 11.193, 23.098], [-6.283, 11.193, 23.098], [-14.33, 8.267, 23.098]]}, "run_times": ["search of a film's placings with PET-MAD (104 atoms): 60 s on 16 vCPUs (AMD EPYC).", "r²SCAN+rVV10 relaxation of a slab, 5 runs (32 to 104 atoms): 31 to 352 s each on 16 vCPUs (AMD EPYC)."]}